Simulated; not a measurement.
{"formula": "PbVO3", "space_group": "P4mm", "property": "infrared spectrum", "method": {"name": "r²SCAN+U (U = 1 eV on V), from the harmonic vibrations at Γ and the Born charges, with those charges from Berry phases, and with the electronic permittivity in HSE06", "program": "dft", "known_error": "In our tests of r²SCAN on 200 measured infrared and Raman lines of 41 crystals, half of the frequencies were within 1.6% and nine in ten within 7%, soft ones worst, but no intensity was compared with a measurement; none of those tests was on a magnet."}, "notes": ["By symmetry, the optical modes are B1, seen in Raman spectra alone; and 3A1 + 4E, seen in both Raman and infrared spectra.", "Only a few kinds of bond are examined in naming a mode's motion, so it may also stretch others.", "The lines are at their harmonic, transverse frequencies. Stability away from Γ wasn't calculated. Intensities are areas, averaged over directions and for a mole of the formula as it's written. A relative one has the largest as 100, and is null where symmetry forbids the line. Brackets give the direction of the field that is absorbed. Only the main shares of the kinetic energy are given.", "r²SCAN can greatly overstate the polar distortion of a salt of Pb or Bi, and the frequencies and the static permittivity may then be well off.", "The values leave out spin–orbit coupling.", "The remaining notes are on the crystal's structure and ground state.", "The measured crystal that matches it was made under high pressure, and may be only metastable at normal pressure.", "r²SCAN+U can choose the wrong magnetic order, or give one to a crystal that really has none.", "A U can give moments to a compound with one d electron that really has none, as it does the metal SrVO₃, and VO₂, whose ions really pair."], "caution": "Some of these results are doubtful; see the notes after them.", "values": {"infrared_active_lines": 7, "strongest_line_cm-1": 372, "its_intensity_km_per_mol": 2264, "total_intensity_km_per_mol": 5075, "highest_polar_longitudinal_frequency_cm-1": 979, "lines": [{"frequency_cm-1": 131, "symmetry": "E (⊥ c)", "relative_intensity": 11, "raman_active": true, "kinetic_energy": "V 34%, O 34%, Pb 32%"}, {"frequency_cm-1": 191, "symmetry": "A1 (∥ c)", "relative_intensity": 6, "raman_active": true, "kinetic_energy": "V 39%, Pb 32%, O 30%"}, {"frequency_cm-1": 259, "symmetry": "E (⊥ c)", "relative_intensity": 2, "raman_active": true, "kinetic_energy": "O 86%"}, {"frequency_cm-1": 323, "symmetry": "B1", "relative_intensity": null, "raman_active": true, "kinetic_energy": "O 100%"}, {"frequency_cm-1": 372, "symmetry": "E (⊥ c)", "relative_intensity": 100, "raman_active": true, "kinetic_energy": "O 69%, V 31%"}, {"frequency_cm-1": 440, "symmetry": "A1 (∥ c)", "relative_intensity": 20, "raman_active": true, "kinetic_energy": "O 80%, V 20%"}, {"frequency_cm-1": 495, "symmetry": "E (⊥ c)", "relative_intensity": 38, "raman_active": true, "kinetic_energy": "O 96%"}, {"frequency_cm-1": 890, "symmetry": "A1 (∥ c)", "relative_intensity": 47, "raman_active": true, "kinetic_energy": "O 75%, V 25%", "motion": "stretches V–O"}]}, "structure": {"cell": {"a": 3.79, "c": 4.771}, "sites": [["Pb", "1a", 0, 0, 0], ["V", "1b", 0.5, 0.5, 0.4317], ["O", "1b", 0.5, 0.5, 0.7766], ["O", "2c", 0.5, 0, 0.3068]], "relaxed_in": "r²SCAN+U (U = 1 eV on V)", "starting_structure": "a measured one from the Crystallography Open Database"}, "measured": ["The measured highest Raman-active phonon that isn't an LO mode is 874 cm⁻¹, at room temperature, by polarised Raman spectroscopy, on a single crystal (Bouvier et al., Journal of Physics and Chemistry of Solids, 2022).", "A measured frequency includes anharmonicity, which a harmonic one leaves out, and a mode that the measurement doesn't see can lie higher."], "ground_state": {"method": "r²SCAN+U", "program": "dft", "energy_above_hull_meV_per_atom": 15, "magnetic_order": "antiferromagnetic"}, "notes_on_the_results": {"notes": ["The field's k-mesh was a little too coarse. So HSE06's response is corrected by half of the change that PBEsol+U shows from that mesh to a converged one, since HSE06's electronic permittivity changed by about that share in our tests. Uncorrected, the mean electronic permittivity is 5.09. In our tests HSE06's electronic permittivity was 5% below the measured one in MnO, and 7 to 25% below PBEsol+U's in four oxides.", "The Born charges, as means over directions and each element's atoms, are 3.31 for Pb, 4.19 for V and −2.50 for O. A line's dipole needn't follow from the mean Born charges, since their principal values run from −3.79 to −1.44 for O."]}, "run_times": {"this_property": ["r²SCAN+U finite-difference Γ-point phonons with their ground state (10 atoms, 5×5×5 k-mesh, spin-polarised): 56 s on 16 vCPUs (AMD EPYC).", "r²SCAN+U single point with Berry-phase polarisation, 7 runs (10 atoms, 6×6×6 k-mesh, spin-polarised): 14 to 29 s each on 4 vCPUs (AMD EPYC), summing to 2.5 min.", "r²SCAN+U single point with Berry-phase polarisation, 6 runs (10 atoms, 6×6×6 k-mesh, spin-polarised): 12 to 20 s each on 16 vCPUs (AMD EPYC), summing to 92 s.", "HSE06 single point (10 atoms, 32 k-points, spin-polarised): 59 s on 16 vCPUs (AMD EPYC).", "HSE06 DFPT permittivity and Born charges with their ground state (10 atoms, 32 k-points, spin-polarised): 7.9 min on 16 vCPUs (AMD EPYC).", "PBEsol+U single point, 5 runs (10 atoms, spin-polarised): from 4 s (75 k-points) to 22 s (288 k-points) on 4 vCPUs, summing to 49 s.", "PBEsol+U search for the lowest filling of the orbitals, 2 runs (10 atoms, 16 k-points, spin-polarised, light settings): 2 to 6 s each on 4 vCPUs.", "PBEsol+U single point with band energies, 2 runs (10 atoms, 288 k-points, spin-polarised): 6 s (bands at 23 k-points) and 7 s (bands at 61 k-points) on 16 vCPUs (AMD EPYC).", "PBEsol+U DFPT permittivity and Born charges with their ground state (10 atoms, 32 k-points, spin-polarised): 48 s on 4 vCPUs (AMD EPYC).", "PBEsol+U DFPT permittivity and Born charges with their ground state (10 atoms, 5×5×5 k-mesh, 6×6×6 k-mesh for the field's response in a reduced basis, 10×10×10 k-mesh for the sum of the electric susceptibility, spin-polarised): 47 s on 16 vCPUs (AMD EPYC).", "Together these used 3.6 vCPU-hours."]}}